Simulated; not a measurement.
{"formula": "Sn(PF6)F", "space_group": "P1", "property": "Seebeck coefficient against doping and temperature", "of": {"carriers": "electrons"}, "method": {"name": "Boltzmann equation at a constant relaxation time, on HSE06's bands with spin–orbit coupling, as our own script fitted them to its levels and r²SCAN's", "program": "The DFT code and BoltzTraP2 26.3.1", "known_error": "In our only tests with gaps over 1 eV in r²SCAN, on three oxides and TiCoSb, whose gaps reach 2.2 eV, it fell short of all 14 measured coefficients, typically by a third."}, "notes": ["BoltzTraP2 interpolated the bands from 272 k-points that symmetry leaves distinct, and misses further points near the edges by about 1 meV.", "Each mass is that of one parabolic band with as many electrons and the same conductivity or Seebeck coefficient.", "The values without an axis are for grains of all orientations side by side. In so low a symmetry the axes are the conductivity's principal ones, which are found anew at each doping and temperature.", "While one sign of carrier conducts, the coefficient depends on how the relaxation time changes with energy, and not on its length. The second set of values has scattering in proportion to the density of states, which in doped crystals missed measurements by more, nearly always falling short, and sometimes had the wrong sign.", "The highest power factor is sought among the dopings of 10¹⁷ to 10²¹ per cm³ that give the coefficient the carriers' own sign, and leave the Fermi level within 0.5 eV of the gap.", "Doping only moves the Fermi level in the static crystal's bands, which is crude at 10²¹ per cm³. Phonon drag and polarons are left out, and whether the crystal can be so doped or so heated isn't calculated.", "The remaining notes are on the crystal's structure and ground state.", "The gap of a halide in r²SCAN+rVV10 is typically 25 to 35% too narrow, by our tests."], "structure": {"cell": {"a": 4.697, "b": 6.998, "c": 7.218, "alpha": 105.32, "beta": 103.42, "gamma": 90.5}, "sites": [["Sn", "1a", 0, 0, 0], ["Sn", "1a", 0.3491, 0.6933, 0.597], ["P", "1a", 0.5954, 0.5394, 0.0864], ["P", "1a", 0.887, 0.158, 0.5167], ["F", "1a", 0.0279, 0.9495, 0.4279], ["F", "1a", 0.0847, 0.1621, 0.7375], ["F", "1a", 0.1533, 0.2774, 0.4795], ["F", "1a", 0.3365, 0.4197, 0.1269], ["F", "1a", 0.3923, 0.5331, 0.8649], ["F", "1a", 0.4656, 0.7466, 0.1751], ["F", "1a", 0.5396, 0.9243, 0.868], ["F", "1a", 0.627, 0.0338, 0.5547], ["F", "1a", 0.6955, 0.1438, 0.2962], ["F", "1a", 0.7233, 0.3342, 0.9894], ["F", "1a", 0.7583, 0.3624, 0.6064], ["F", "1a", 0.8007, 0.5497, 0.301], ["F", "1a", 0.8573, 0.6612, 0.0399], ["F", "1a", 0.986, 0.7701, 0.7274]], "relaxed_in": "r²SCAN+rVV10", "starting_structure": "a guess, made by putting other elements into another crystal's structure, and relaxing or resizing it with learned potentials"}, "values": {"net_doping_per_cm3": [1e+18, 1e+19, 1e+20, 1e+21], "seebeck_coefficient_microvolt_per_K": {"300 K": [-563, -366, -179, -57], "600 K": [-661, -463, -270, -108], "900 K": [-720, -522, -326, -146]}, "seebeck_coefficient_with_scattering_by_density_of_states_microvolt_per_K": {"300 K": [-509, -313, -131, 11], "600 K": [-594, -396, -202, -28], "900 K": [-650, -451, -255, -70]}, "seebeck_coefficient_by_axis_microvolt_per_K": {"best conducting": {"300 K": [-563, -366, -180, -56], "600 K": [-661, -463, -269, -106], "900 K": [-718, -520, -324, -142]}, "second": {"300 K": [-556, -359, -172, -62], "600 K": [-658, -461, -268, -119], "900 K": [-727, -529, -334, -160]}, "third": {"300 K": [-569, -372, -184, -55], "600 K": [-664, -466, -272, -106], "900 K": [-720, -522, -325, -143]}}, "conductivity_over_relaxation_time_1e18_per_ohm_m_s": {"300 K": [0.02, 0.2, 1.9, 14], "600 K": [0.016, 0.16, 1.5, 11], "900 K": [0.012, 0.12, 1.1, 8.9]}, "conductivity_over_relaxation_time_by_axis_1e18_per_ohm_m_s": {"best conducting": {"300 K": [0.039, 0.39, 3.8, 29], "600 K": [0.032, 0.32, 3.1, 23], "900 K": [0.023, 0.23, 2.3, 18]}, "second": {"300 K": [0.012, 0.12, 1.1, 7.5], "600 K": [0.0091, 0.091, 0.88, 6.4], "900 K": [0.0067, 0.067, 0.65, 5.2]}, "third": {"300 K": [0.0079, 0.079, 0.79, 6.1], "600 K": [0.0067, 0.066, 0.65, 4.8], "900 K": [0.0049, 0.049, 0.47, 3.7]}}, "fermi_level_above_the_conduction_band_bottom_eV": {"300 K": [-0.11, -0.04, 0.03, 0.17], "600 K": [-0.27, -0.15, -0.03, 0.14], "900 K": [-0.48, -0.3, -0.12, 0.09]}, "conductivity_mass_in_electron_masses": {"300 K": [1.4, 1.4, 1.5, 2.0], "600 K": [1.8, 1.8, 1.8, 2.5], "900 K": [2.4, 2.4, 2.5, 3.2]}, "seebeck_mass_in_electron_masses": {"300 K": [1.7, 1.7, 1.7, 1.9], "600 K": [1.8, 1.8, 1.8, 2.0], "900 K": [1.9, 1.9, 1.9, 2.0]}, "highest_power_factor_over_relaxation_time_1e10_W_per_m_K2_s": {"300 K": 6.5, "600 K": 15, "900 K": 20}, "doping_at_that_power_factor_per_cm3": {"300 K": 2e+20, "600 K": 4e+20, "900 K": 7e+20}, "seebeck_coefficient_at_that_power_factor_microvolt_per_K": {"300 K": -137, "600 K": -157, "900 K": -176}, "gap_of_these_bands_eV": 6.2}, "ground_state": {"method": "r²SCAN+rVV10", "program": "dft", "energy_above_hull_meV_per_atom": 0, "magnetic_order": "none"}, "notes_on_the_results": {"notes": ["The bands are r²SCAN's, corrected by a fit to HSE06's own levels at 40 k-points. Near the edges the fit misses a point that is left out of it by about 2 meV, on average.", "The bands have a gap of 6.20 eV, against a gap of 5.40 eV in r²SCAN with spin–orbit coupling.", "Within 0.3 eV of their bottom, the conduction bands have minima at the zone-boundary point k = (0, 0.5, −0.5) (one valley), at a point near k = (0.42, 0.1, −0.3) (2 valleys, in one spin–orbit branch, 0.20 eV higher) and at the zone-boundary point k = (0.5, 0, 0) (one valley, in one spin–orbit branch, 0.23 eV higher). Here k is in the reciprocal axes of the conventional cell. Valleys with a barrier of under 15 meV between them count as one. Where the coupling parts the spins, a valley that is named for a point may lie beside it."]}, "run_times": {"this_property": ["r²SCAN single point (18 atoms, 45 k-points): 16 s on 4 vCPUs (AMD EPYC).", "r²SCAN single point (18 atoms, 200 k-points): 14 s on 16 vCPUs (AMD EPYC).", "r²SCAN single point with band energies, 3 runs (18 atoms, 45 k-points): from 6 s (bands at 30 k-points) to 20 s (bands at 170 k-points) on 16 vCPUs, summing to 37 s.", "r²SCAN+SOC single point with band energies, 5 runs (18 atoms, 45 k-points): from 22 s (bands at 10 k-points) to 55 s (bands at 101 k-points) on 16 vCPUs (AMD EPYC), summing to 3.4 min.", "Gaussian-process model of a hybrid's correction to the bands, 3 runs: 1 to 2 s each on 4 vCPUs (AMD EPYC), summing to 5 s.", "HSE06+SOC single point with band energies, 2 runs (18 atoms, 16 k-points, light settings): 2.7 min (bands at 12 k-points) and 3.1 min (bands at 18 k-points) on 16 vCPUs (AMD EPYC).", "BoltzTraP2, band interpolation and Boltzmann transport (18 atoms, 12 bands, 272 irreducible k-points): 5 s on 4 vCPUs (AMD EPYC).", "BoltzTraP2, band interpolation and search for valleys (18 atoms, 12 bands, 272 irreducible k-points): 2 s on 4 vCPUs (AMD EPYC).", "Together these used 2.7 vCPU-hours."]}}